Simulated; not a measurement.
{"formula": "Ba5GaI5", "space_group": "C2/m", "property": "plasma frequency and Fermi velocity", "method": {"name": "r²SCAN+rVV10", "program": "The DFT code and BoltzTraP2 26.3.1", "known_error": "In our tests on 28 metals, its plasma frequencies missed the measured ones by 13% in the median and were mostly too high, most of all in the magnets Fe and FeSn, at 1.7 and 2.6 times the measured."}, "notes": ["BoltzTraP2 interpolated the bands from 826 irreducible k-points. The sums over the Fermi surface are at 300 K, without spin–orbit coupling. The plasma frequency is Drude's, unscreened. All electrons are taken to have one mean free path λ, which isn't calculated. Correlations that make electrons heavier are left out."], "caution": "Some of these results are doubtful; see the notes after them.", "structure": {"cell": {"a": 15.846, "b": 6.944, "c": 9.948, "beta": 109.11}, "sites": [["Ba", "2a", 0, 0, 0], ["Ba", "4i", 0.3481, 0, 0.6889], ["Ba", "4i", 0.3482, 0, 0.1545], ["Ga", "2b", 0, 0.5, 0], ["I", "2d", 0, 0.5, 0.5], ["I", "4i", 0.1664, 0, 0.8238], ["I", "4i", 0.1834, 0, 0.338]], "relaxed_in": "r²SCAN+rVV10", "starting_structure": "a calculated one from the Alexandria database"}, "values": {"plasma_frequency_eV": 0.62, "rms_fermi_velocity_1e5_m_per_s": 1.91, "resistivity_times_mean_free_path_1e-16_ohm_m2": 271, "lowest_plasma_frequency_eV": 0.56, "highest_plasma_frequency_eV": 0.67, "resistivity_times_mean_free_path_along_best_axis_1e-16_ohm_m2": 229, "resistivity_times_mean_free_path_along_worst_axis_1e-16_ohm_m2": 351}, "ground_state": {"method": "r²SCAN+rVV10", "program": "dft", "energy_above_hull_meV_per_atom": 29, "magnetic_order": "none"}, "notes_on_the_results": {"notes": ["The plasma frequency is 0.67 eV along b, 0.61 at 2° from the normal to the bc plane and 0.56 at 2° from c, with a root mean square of 0.62. On their own k-mesh, these sums have 0.19 states per eV and atom at the Fermi level.", "The resistivity times λ is 229 × 10⁻¹⁶ Ω m² along b, 259 at 18° from the normal to the bc plane and 351 at 18° from c, with a harmonic mean of 271.", "In this method it has few carriers, whose number rests on a slight overlap of the bands, so these figures are only rough."]}, "run_times": {"this_property": ["r²SCAN+rVV10 single point with band energies, 7 runs (11 atoms, 100 k-points): from 10 s (bands at 53 k-points) to 2.5 min (bands at 826 k-points) on 16 vCPUs, summing to 6.5 min.", "BoltzTraP2, band interpolation and Boltzmann transport, 4 runs (11 atoms, 6 bands): from 2 s (53 irreducible k-points) to 6 s (826 irreducible k-points) on 4 vCPUs (Intel Xeon), summing to 13 s.", "Together these used 1.7 vCPU-hours."]}}